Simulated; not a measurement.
{"formula": "Be4Si2O7(OH)2", "space_group": "Cmc2_1", "property": "phonon spectrum", "method": {"name": "harmonic phonons by finite displacements in r²SCAN", "program": "The DFT code for the forces and phonopy 4.13 for the interpolation, with our own scripts for the force constants and sums", "known_error": "In our tests of r²SCAN on insulators without moments, the highest optical frequency at Γ, without any longitudinal shift, was typically 1.3% from the measured one (91 crystals) and the entropy at 298 K 1.2% (62), with nine in ten within about 6 and 4%, but one soft polar mode was 30% too low."}, "notes": ["The force constants are from frozen waves at 6 distinct wavevectors, on a superlattice that is at least 9 Å across.", "The LO–TO splitting is from Born charges and ε∞ found by perturbation theory with r²SCAN.", "The optical frequencies at Γ are without the shift of the longitudinal modes.", "On a superlattice under 10 Å across the displacements may be off by 5% or more, since it has few of the long waves on which they rest.", "The sums over the modes are given whether or not the crystal survives to each temperature, and leave out anharmonicity and thermal expansion.", "An instability between the calculated wavevectors could be missed, as could a weak one to a uniform strain.", "The Debye temperature is that of a Debye spectrum with the same mean frequency, and can lie far from the usual one, which rests on the sound waves.", "The dispersion's lines are in the reciprocal axes of the conventional cell, and run from Γ up to the wave that doubles the primitive cell. A point with * is interpolated, which is least sure for the lowest branches, and can make a real mode imaginary. At ζ = 0 the longitudinal modes have their shift for that direction. On a superlattice under 10 Å across, a low mode with * can be off by half or more, as one was in our test of HfVGe. Only the lowest and the highest modes are listed, and … stands for the rest.", "Wavevectors q are in the reciprocal axes of the conventional cell. After ≡ comes the shortest equivalent one.", "The remaining notes are on the crystal's structure and ground state.", "The gap in r²SCAN is typically 20 to 30% too narrow, by our tests."], "values": {"has_imaginary_modes": false, "highest_frequency_cm-1": 3734, "optical_frequencies_at_gamma_cm-1": [178, 184, 184, 185, 196, 196, 197, 208, 213, 220, 223, 233, 233, 243, 247, 283, 301, 304, 312, 334, 340, 354, 362, 363, 367, 387, 394, 398, 419, 419, 429, 443, 447, 451, 453, 463, 491, 493, 505, 524, 539, 540, 540, 542, 579, 583, 614, 631, 643, 650, 660, 695, 698, 699, 700, 710, 712, 714, 722, 726, 730, 736, 747, 750, 760, 760, 765, 769, 778, 784, 786, 808, 814, 833, 836, 840, 893, 893, 895, 932, 932, 933, 943, 951, 954, 971, 993, 1015, 1031, 1092, 1095, 1100, 1103, 1180, 1196, 3686, 3687, 3729, 3731], "highest_longitudinal_frequency_at_gamma_cm-1": 3734, "frequencies_at_zone_boundary_cm-1": {"q = (1, 0, 0) ≡ (0, 1, 0)": [94, 109, 109, 122, 124, 126, 138, 141, 190, 192, 196, 213, 246, 261, 266, 267, 271, 289, 289, 290, 303, 311, 328, 335, 352, 353, 365, 370, 370, 382, 407, 416, 418, 427, 434, 455, 458, 461, 465, 466, 496, 512, 528, 532, 548, 550, 558, 561, 596, 605, 617, 656, 659, 659, 693, 697, 698, 701, 706, 719, 725, 730, 730, 734, 740, 744, 752, 759, 768, 774, 778, 782, 790, 792, 806, 827, 835, 845, 868, 872, 887, 899, 926, 927, 937, 947, 950, 961, 989, 1024, 1073, 1075, 1089, 1094, 1105, 1107, 1169, 1203, 3687, 3687, 3730, 3734], "q = (1/2, 1/2, 0)": [101, 107, 118, 122, 123, 162, 167, 169, 175, 187, 190, 218, 223, 228, 247, 254, 272, 279, 287, 289, 302, 320, 331, 336, 361, 367, 373, 374, 380, 392, 403, 407, 415, 415, 432, 438, 451, 453, 461, 501, 508, 510, 516, 524, 550, 557, 560, 565, 602, 605, 631, 631, 661, 667, 698, 700, 706, 707, 711, 711, 714, 717, 725, 738, 742, 746, 749, 760, 764, 772, 784, 789, 790, 802, 808, 814, 820, 838, 851, 874, 899, 912, 931, 932, 941, 943, 963, 965, 985, 996, 1008, 1023, 1097, 1100, 1137, 1163, 1196, 1205, 3686, 3687, 3730, 3732], "q = (1/2, 1/2, 1/2)": [136, 136, 144, 144, 153, 153, 195, 195, 208, 208, 225, 225, 270, 270, 283, 283, 301, 301, 308, 308, 314, 314, 338, 338, 356, 356, 373, 373, 382, 382, 395, 395, 411, 411, 419, 419, 444, 444, 457, 457, 461, 461, 520, 520, 523, 523, 549, 549, 577, 577, 592, 592, 639, 639, 675, 675, 685, 685, 694, 694, 720, 720, 744, 744, 760, 760, 769, 769, 775, 775, 792, 792, 806, 806, 829, 829, 850, 850, 862, 862, 925, 925, 951, 951, 966, 966, 990, 990, 1016, 1016, 1024, 1024, 1121, 1121, 1137, 1137, 1154, 1154, 3697, 3697, 3724, 3724], "q = (0, 0, 1/2)": [165, 165, 167, 167, 182, 182, 192, 192, 204, 204, 247, 247, 255, 255, 263, 263, 275, 275, 297, 297, 319, 319, 328, 328, 351, 351, 361, 361, 363, 363, 396, 396, 416, 416, 429, 429, 439, 439, 474, 474, 484, 484, 520, 520, 539, 539, 544, 544, 577, 577, 605, 605, 615, 615, 661, 661, 678, 678, 694, 694, 717, 717, 743, 743, 765, 765, 774, 774, 778, 778, 797, 797, 798, 798, 816, 816, 864, 864, 886, 886, 909, 909, 950, 950, 982, 982, 995, 995, 997, 997, 1048, 1048, 1084, 1084, 1135, 1135, 1166, 1166, 3697, 3697, 3724, 3724], "q = (1, 0, 1/2) ≡ (0, 1, 1/2)": [172, 172, 180, 180, 181, 181, 193, 193, 220, 220, 221, 221, 228, 228, 236, 236, 281, 281, 309, 309, 320, 320, 341, 341, 346, 346, 360, 360, 378, 378, 409, 409, 422, 422, 436, 436, 447, 447, 462, 462, 471, 471, 524, 524, 528, 528, 536, 536, 567, 567, 589, 589, 638, 638, 676, 676, 685, 685, 703, 703, 713, 713, 741, 741, 760, 760, 764, 764, 782, 782, 788, 788, 798, 798, 822, 822, 844, 844, 902, 902, 917, 917, 953, 953, 956, 956, 992, 992, 1025, 1025, 1038, 1038, 1084, 1084, 1133, 1133, 1168, 1168, 3697, 3697, 3724, 3724]}, "dispersion_cm-1": {"(ζ, 0, 0)": {"ζ = 0": [0, 0, 0, 178, 184, 184, 185, 196, 196, 197, 208, 213, 220, 223, 233, 233, 243, "…", 1226, 3686, 3687, 3729, 3731], "ζ = 1/2*": [80, 82, 124, 136, 148, 149, 170, 174, 180, 189, 200, 205, 216, 235, 239, "…", 1215, 3686, 3687, 3729, 3732], "ζ = 1": [94, 109, 109, 122, 124, 126, 138, 141, 190, 192, 196, 213, 246, 261, 266, "…", 1203, 3687, 3687, 3730, 3734]}, "(0, ζ, 0)": {"ζ = 0": [0, 0, 0, 178, 184, 184, 185, 196, 197, 198, 208, 214, 220, 223, 233, 233, 243, "…", 1196, 3687, 3687, 3731, 3734], "ζ = 1/2*": [56, 66, 77, 135, 148, 160, 169, 181, 189, 192, 201, 210, 232, 242, 243, "…", 1200, 3687, 3687, 3730, 3734], "ζ = 1": [94, 109, 109, 122, 124, 126, 138, 141, 190, 192, 196, 213, 246, 261, 266, "…", 1203, 3687, 3687, 3730, 3734]}, "(0, 0, ζ)": {"ζ = 0": [0, 0, 0, 178, 184, 184, 186, 196, 196, 198, 210, 213, 220, 223, 233, 233, 243, "…", 1196, 3686, 3692, 3729, 3731], "ζ = 1/4*": [86, 102, 153, 181, 182, 187, 193, 194, 204, 211, 214, 230, 232, 249, 253, "…", 1186, 3691, 3695, 3727, 3728], "ζ = 1/2": [165, 165, 167, 167, 182, 182, 192, 192, 204, 204, 247, 247, 255, 255, 263, 263, 275, 275, 297, 297, 319, 319, 328, 328, 351, 351, 361, 361, 363, 363, "…", 1084, 1084, 1135, 1135, 1166, 1166, 3697, 3697, 3724, 3724]}}, "density_of_states": {"bin_width_cm-1": 200, "percent_of_modes": [9, 21, 19, 23, 15, 9, 0, 0, 0, 0, 0, 0, 0, 0, 0, 0, 0, 0, 4]}, "mean_frequency_cm-1": 717, "mean_frequency_by_element_cm-1": {"Be": 678, "H": 1702, "Si": 605, "O": 540}, "debye_temperature_of_the_mean_frequency_K": 1376, "widest_gap_cm-1": 2460, "branch_groups": [{"branches": 98, "range_cm-1": [0, 1226], "kinetic_energy_percent": {"O": 55, "Be": 24, "Si": 12}}, {"branches": 2, "range_cm-1": [3686, 3697], "kinetic_energy_percent": {"H": 94}}, {"branches": 2, "range_cm-1": [3724, 3734], "kinetic_energy_percent": {"H": 94}}], "zero_point_energy_meV_per_atom": 133.4, "vibrational_free_energy_meV_per_atom": {"50 K": 133, "100 K": 133, "200 K": 130, "298 K": 122, "600 K": 73, "1000 K": -40}, "vibrational_entropy_J_per_K_mol_atoms": {"50 K": 0.2, "100 K": 1.4, "200 K": 5.3, "298 K": 9.6, "600 K": 21.4, "1000 K": 32.2}, "isochoric_heat_capacity_J_per_K_mol_atoms": {"50 K": 0.7, "100 K": 3.2, "200 K": 8.7, "298 K": 13.1, "600 K": 19.8, "1000 K": 22.4}, "isochoric_specific_heat_at_298_K_J_per_g_K": 0.936, "mean_on_site_force_constant_N_per_m": {"Be": 267, "H": 285, "Si": 780, "O": 395}, "rms_displacement_along_one_axis_at_298_K_Å": {"Be": 0.073, "H": 0.157, "Si": 0.058, "O": 0.076}, "rms_displacement_along_one_axis_at_0_K_Å": {"Be": 0.058, "H": 0.139, "Si": 0.039, "O": 0.054}, "rms_displacement_by_axis_at_298_K_Å": {"Be": {"a": 0.075, "b": 0.073, "c": 0.07}, "H": {"a": 0.141, "b": 0.165, "c": 0.164}, "Si": {"a": 0.061, "b": 0.059, "c": 0.056}, "O": {"a": 0.076, "b": 0.077, "c": 0.076}}}, "measured": ["The measured standard entropy is 10.12 J/(K·mol of atoms), at 298.15 K, by adiabatic calorimetry (Hemingway et al., American Mineralogist, 1986).", "A measured entropy includes any share of the spins and of the conduction electrons, and what expansion adds, which a value at a fixed volume leaves out.", "Measured: standard entropy 172 J/(mol K), or 10.12 J/(K·mol of atoms) (298.15 K, quasi-adiabatic calorimetry).", "Measured: standard entropy 172 J/(mol K) (298.15 K, quasi-adiabatic calorimetry)."], "structure": {"cell": {"a": 8.703, "b": 15.224, "c": 4.564}, "sites": [["Be", "8b", 0.1723, 0.0528, 0], ["Be", "8b", 0.1737, 0.2797, 0.4949], ["H", "4a", 0, 0.1336, 0.7932], ["H", "4a", 0, 0.1997, 0.2804], ["Si", "8b", 0.1749, 0.3859, 0.9966], ["O", "4a", 0, 0.089, 0.9438], ["O", "4a", 0, 0.2439, 0.433], ["O", "4a", 0, 0.4159, 0.9345], ["O", "8b", 0.2065, 0.2905, 0.8448], ["O", "8b", 0.2085, 0.0429, 0.3499], ["O", "8b", 0.2098, 0.3757, 0.345]], "relaxed_in": "r²SCAN", "starting_structure": "a measured one from the Crystallography Open Database"}, "ground_state": {"method": "r²SCAN", "program": "dft", "energy_above_hull_meV_per_atom": 0, "magnetic_order": "none"}, "notes_on_the_results": {"notes": ["The zone's boundary is listed only where a wave doubles the cell. The softest mode there has 62% of its kinetic energy on O, 28% on Si and 10% on Be. O moves furthest."]}, "run_times": {"this_property": ["r²SCAN single point (34 atoms, 64 k-points): 21 s on 4 vCPUs (AMD EPYC).", "r²SCAN single point, 243 runs: from 8 s (34 atoms, 64 k-points) to 25 s (68 atoms, 32 k-points) on 16 vCPUs (AMD EPYC), summing to 70 min.", "r²SCAN DFPT permittivity and Born charges with their ground state (34 atoms, 32 k-points, further k-points of its own for the field's response): 16 s on 16 vCPUs (AMD EPYC).", "phonopy, phonon spectrum and thermal properties from given force constants (34 atoms): 10 s on 4 vCPUs (AMD EPYC).", "phonopy, phonon density of states from given force constants (34 atoms): 5 s on 4 vCPUs (AMD EPYC).", "phonopy, phonon dispersion from given force constants (34 atoms): 2 s on 4 vCPUs (AMD EPYC).", "Together these used 19 vCPU-hours."]}}